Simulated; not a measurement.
{"formula": "GaPO4", "space_group": "P3_121", "property": "point defect", "of": {"defect": "Ga vacancy"}, "method": {"name": "r²SCAN supercell at one k-point, searched from several starting structures in PBEsol, corrected for its size, and set against HSE06's band edges", "program": "VASP 6.6.1, with our DFT code for the band edges and the permittivity, and pydefect 0.10.1 for the correction", "known_error": "This sort of defect wasn't checked systematically, but donors' levels deeper than 0.1 eV were 0.4 eV from measured ones on average, and anion vacancies' 0.6 eV; formation energies were 0.5 eV off for Schottky and Frenkel pairs, nearly all in halides, and a like calculation of neutral oxygen vacancies was 0.8 eV off."}, "notes": ["Charges from +3 to −3 were calculated, in a supercell of 72 atoms whose images lie 9.8 Å apart. There, at one mean-value k-point, away from Γ, VASP relaxed 51 defect structures with PBEsol, and then, with r²SCAN, the best at each charge that the defect held. A relaxation stops, often at its first step in the second functional, once it is predicted to gain under 4 meV more in the first or 8 meV in the second, and that gain is counted. One that runs out of steps may have up to 50 meV left. The size correction (after Kumagai and Oba) uses a static permittivity of 5.5 to 5.6 by axis.", "Each charge's spin was chosen at a k-point that splits degenerate levels, and in PBEsol unless another came close there, so a higher one may be the true one. Only the nearest neighbours are listed, so longer bonds may be left out.", "The remaining notes are on the crystal's structure and ground state.", "The gap in r²SCAN is typically 20 to 30% too narrow, by our tests."], "caution": "Some of these results are doubtful; see the notes after them.", "values": {"stable_charges": null, "transition_levels": null, "formation_energy_with_fermi_level_at_valence_band_top_eV": null, "formation_energy_with_fermi_level_in_mid_gap_eV": null}, "structure": {"cell": {"a": 4.904, "c": 11.082}, "sites": [["Ga", "3a", 0.4561, 0, "1/3"], ["P", "3b", 0.4559, 0, "5/6"], ["O", "6c", 0.0886, 0.6808, 0.2746], ["O", "6c", 0.1343, 0.7259, 0.7951]], "relaxed_in": "r²SCAN", "starting_structure": "a measured one from the Crystallography Open Database"}, "ground_state": {"method": "r²SCAN", "program": "our DFT code", "energy_above_hull_meV_per_atom": 0, "magnetic_order": "none"}, "notes_on_the_results": {"notes": ["The band edges are HSE06's, by our DFT code, 6.7 eV apart. Aligned by the mean electrostatic potential, HSE06's valence-band top lies 0.86 eV below r²SCAN's, and its conduction-band bottom 0.43 eV above r²SCAN's, whose gap is 5.39 eV with the supercell's settings. Unless it is said below, a deep level stays put while those edges move, so its depth changes by that edge's shift.", "The defect's levels aren't settled, since at a charge of 0, −1, −2 and −3 the whole cell rearranged. Started from the same rearrangement, the perfect supercell gains nothing that matters in PBEsol, so the rearrangement is the defect's own, and reaches too far for this cell.", "The study goes on without counting those runs of the defect, so none of the numbers below is settled. That leaves no calculated state at a charge of −2 and −3, though one there may be stable. It may lie far lower, so any formation energy below may be far too high, and any charge beyond those that were calculated is a guess. As the Fermi level rises through the gap, the defect's charge goes from +3 to +1, then 0, then −1. (+3/+1) lies 1.73 eV above the valence-band top and 4.95 eV below the conduction-band bottom. It takes more than one electron at once, but there the charge +2 lies 0.07 eV higher, so near that a negative U isn't shown. (+1/0) lies 2.24 eV above the valence-band top and 4.45 eV below the conduction-band bottom. (0/−1) lies 2.33 eV above the valence-band top and 4.35 eV below the conduction-band bottom.", "At a charge of −1, with two unpaired electrons and 80% of the atoms' spin on three O, one O atom nearby moves 1.2 Å away from the site, and then has 1 P at 1.53 Å and 1 Ga at 1.92 Å, while one other O atom moves 0.9 Å away from the site. At a charge of 0, with one unpaired electron and 74% of the atoms' spin on one O, one O atom nearby moves 1.1 Å, and then has 1 O at 1.48 Å and 1 P at 1.65 Å, while 5 other O atoms move 0.6 to 1.0 Å. At a charge of +1, one O atom nearby moves 2.4 Å, into the empty site, and then has 2 O at 1.38 to 1.55 Å. At a charge of +3, one O atom nearby moves 3.1 Å, into the empty site, and then has 1 O at 1.30 Å, and 3 atoms have between them formed 2 O–O bonds of 1.30 to 1.54 Å.", "Formation energy, not settled: 5.67 eV with the Fermi level in mid-gap (0.98 eV at the valence-band top and 2.33 eV at the conduction-band bottom), under the conditions of growth that favour the defect most, with a chemical potential, counted from the element at 0 K, of −4.30 eV for Ga, in equilibrium with O₂ gas at 1000 K and 1 bar and solid GaP₃O₉ from the Materials Project. Under the conditions that favour it least, it costs 3.88 eV more.", "At a charge of 0 the defect can capture an electron from the conduction-band bottom, which frees 4.35 eV. Its luminescence isn't settled, since its levels aren't, so these numbers are only for information. The atoms then move, by 8.5 amu^½ Å in mass-weighted distance, and give 4.00 eV to phonons, so the emission peaks at 0.35 eV. Of that relaxation, 0.34 eV is the correction for the cell's size, mostly for the ions' polarisation beyond it. The motion and its forces are only those within the cell. By the forces that set off that motion, the phonons' mean energy is 92 meV, and so the Huang–Rhys factor is 43. That makes the band 1.43 eV wide at half its height in the cold, and 1.47 eV at 300 K. The two states' parabolas cross 0.01 eV up, which is the classical barrier to capture without light. Any error in HSE06's gap passes into these energies.", "At a charge of +2, +1, 0, −1, −2 and −3 at least one starting structure didn't settle, or rearranged the whole cell, and is left out. At a charge of −1 or above, the vacancy's holes can bond the anions around it in many ways. So further starting structures brought those anions together, or moved one towards the empty site. The most promising new structures, if any, were also relaxed in r²SCAN, and count where it finds them clearly lower. A still lower one isn't ruled out.", "These further numbers aren't settled. States at a charge of 0, −1, −2 and −3 aren't counted, since the whole cell rearranged. If they are counted, then by r²SCAN's own states, at +3, +2, +1, 0, −1, −2 and −3, (+3/0) lies 1.66 eV above the valence-band top, (0/−2) lies 2.74 eV above the valence-band top, (−2/−3) lies 3.15 eV below the conduction-band bottom and the uncounted state at a charge of −1 misses being stable by 0.13 eV. The formation energy in mid-gap is then 4.77 eV, under the conditions of growth that favour the defect most."]}, "run_times": {"this_property": ["Our DFT code, r²SCAN single point (18 atoms, 50 k-points): 16 s on 4 vCPUs (Intel Xeon).", "Our DFT code, HSE06 single point with band energies (18 atoms, 36 k-points, bands at 1 k-point): 44 s on 16 vCPUs (AMD EPYC).", "Our DFT code, r²SCAN single point with band energies (18 atoms, 108 k-points, bands at 4 k-points): 16 s on 4 vCPUs (AMD EPYC).", "Our DFT code, r²SCAN DFPT Γ-point phonons, permittivity and Born charges with their ground state (18 atoms, 50 k-points, further k-points of its own for the field's response): 2.3 min on 4 vCPUs (Intel Xeon Platinum 8259CL).", "pydefect, finite-size charge corrections, 58 runs: 2 to 3 s each on 4 vCPUs, summing to 2.2 min.", "Its runs, timed or not, include those on the perfect crystal, and any on an element, but not those behind its hull of competing phases."]}}